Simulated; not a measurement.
{"material": "amorphous Al₁O₁.₀₉N₀.₂₇ on Si", "family": "amorphous insulators on silicon, germanium and other cubic channels", "design": {"channel": "Si", "host": "Al", "guest": null, "share": 0.1, "nitrogen": 0.2}, "what": "one periodic stack of amorphous Al₁O₁.₀₉N₀.₂₇ and Si(001), with two interfaces", "formula": "Al59N19O76Si88", "method": "A stack is periodic, with two abrupt interfaces on Si(001), and has no native oxide, interlayer, hydrogen or fixed charge. The insulator has just enough extra anions to take the electrons of the faces' cut bonds. The insulator was melted and quenched between the faces by the learned potential PET-MAD, with every mass set to 25 u, under restraints that keep the channel whole, its back bonds free of anions, the anions apart and the film unpolarised. Then r²SCAN relaxed it for up to about eight steps at one k-point, with the channel's inner planes held, and lined up the two sides by the potentials at their atoms. The insulator's edges are medians over 6 cells of the glass alone, which PET-MAD quenched and r²SCAN relaxed. They are from PBE0 with 1/ε∞ of exact exchange, in one snapshot of PET-MAD's zero-point and 300 K vibrations. The channel's edges are HSE06's at r²SCAN's lattice, with the valence edge raised as spin–orbit coupling raises r²SCAN's. The code is our DFT code, but for the channel's lattice and spin–orbit shift and the glass's ε∞, which are VASP's.", "check_against_measurements": {"summary": "This method failed its check, against internal photoemission from one group on 12 channels and photoemission from seven groups on silicon. Between channels, a change in the insulator's conduction edge over the channel's valence edge was 0.68 eV off (root mean square), where 0.5 was allowed and predicting no change gives 0.70. A change of insulator was 0.69 eV off for electrons, against 0.64, and 0.87 for holes, against 0.92. Without silica, both were about twice as far off as predicting no change. Against internal photoemission, the conduction edges of insulators other than silica lay 0.5 eV too low on silicon, on average, and 0.5 eV too high on germanium. Barriers for holes were 0.7 eV too high on average, and Al₂O₃'s and HfO₂'s on silicon 0.9 to 2.3 eV too high. Nine of the alloy channels weren't compared, SiGe among them. The channel's gap, which the barrier for electrons subtracts, is unchecked, as are the density, the permittivity and the bonds.", "properties": {}}, "caveats": ["The potential feels no long-range field, and it sets where the ions near the interface end up, and so the interface's dipole. Melting eight pairs again in r²SCAN moved their mean barriers by up to 0.7 eV, and the standard errors leave that out.", "A stack has a gap if r²SCAN gives it over 0.3 eV at its one k-point. The others are averaged in, and the mean is unsound if they are the majority.", "By our own rule, a cell is partly crystallised if its cations' strongest Bragg peak is over half a perfect crystal's. Glassy ones have 0.15 to 0.4 of it, and some lie between.", "The hybrid's gaps of these glasses can miss those of real films by about 2 eV either way. Silica's is 9.9 eV against a measured 8.9 (Afanas'ev and Stesmans, 2000)."], "why_null": "On silicon, melts by this potential put the conduction edges of Al₂O₃, AlN and ZrO₂ 0.9 to 1.7 eV below those from internal photoemission, so such melts' barriers are left null where the cations are mostly Al or mostly Zr.", "against_photoemission": "This very pair wasn't compared. In the check's Al₂O₃ on Si, the insulator's conduction edge over the channel's valence edge is 1.37 eV below the median of 4 series of measurements (whose values span 0.6 eV), and the barrier for holes is 1.87 eV above the median of 6 series of measurements (whose values span 1.0 eV). Nitrogen moves the valence edge, and this design may miss by another amount.", "this_stack": {"electron_barrier_ev": null, "hole_barrier_ev": null, "r2scan_gap_at_one_k_point_ev": 1.164}, "mean_of_all_stacks": {"electron_barrier_ev": null, "hole_barrier_ev": null, "percent_with_a_gap": 70.0}, "partly_crystallised": false, "strongest_bragg_peak_of_the_cations": 0.162, "mean_atom_of_the_channel_faces": {"bonds_to_insulator_anions": 2.0, "bonds_to_insulator_cations": 0.125, "bonds_along_the_face": 0.0, "share_with_under_four_bonds": 0.0}, "largest_force_left_ev_angstrom": 0.067, "quench_ps": 14.1, "structure_from_learned_potential": {"lattice_angstrom": [[10.88, 0.0, 0.0], [0.0, 10.88, 0.0], [0.0, 0.0, 30.566]], "sites_fractional": [["Si", 0.9774, 0.9747, 0.4462], ["Si", 0.2701, 0.2568, 0.4377], ["Si", 0.0139, 0.5294, 0.4567], ["Si", 0.2273, 0.7388, 0.4582], ["Si", 0.5247, 0.0264, 0.4382], ["Si", 0.7263, 0.2365, 0.4514], ["Si", 0.4832, 0.4719, 0.4468], ["Si", 0.7695, 0.7703, 0.4391], ["Si", 0.1155, 0.3794, 0.4069], ["Si", 0.3809, 0.1254, 0.3937], ["Si", 0.1273, 0.8702, 0.4042], ["Si", 0.3726, 0.6301, 0.4089], ["Si", 0.6261, 0.3714, 0.401], ["Si", 0.8729, 0.1286, 0.4052], ["Si", 0.6308, 0.8813, 0.3965], ["Si", 0.8837, 0.6242, 0.4018], ["Si", 0.9984, 0.2514, 0.3591], ["Si", 0.2466, 0.9955, 0.3564], ["Si", 0.0053, 0.7501, 0.3565], ["Si", 0.2489, 0.5036, 0.3604], ["Si", 0.5044, 0.2553, 0.3532], ["Si", 0.7562, 0.0077, 0.3551], ["Si", 0.4974, 0.7479, 0.3584], ["Si", 0.752, 0.5005, 0.3578], ["Si", 0.125, 0.125, 0.3114], ["Si", 0.375, 0.375, 0.3114], ["Si", 0.125, 0.625, 0.3114], ["Si", 0.375, 0.875, 0.3114], ["Si", 0.625, 0.125, 0.3114], ["Si", 0.875, 0.375, 0.3114], ["Si", 0.625, 0.625, 0.3114], ["Si", 0.875, 0.875, 0.3114], ["Si", 0.0, 0.0, 0.267], ["Si", 0.25, 0.25, 0.267], ["Si", 0.0, 0.5, 0.267], ["Si", 0.25, 0.75, 0.267], ["Si", 0.5, 0.0, 0.267], ["Si", 0.75, 0.25, 0.267], ["Si", 0.5, 0.5, 0.267], ["Si", 0.75, 0.75, 0.267], ["Si", 0.125, 0.375, 0.2225], ["Si", 0.375, 0.125, 0.2225], ["Si", 0.125, 0.875, 0.2225], ["Si", 0.375, 0.625, 0.2225], ["Si", 0.625, 0.375, 0.2225], ["Si", 0.875, 0.125, 0.2225], ["Si", 0.625, 0.875, 0.2225], ["Si", 0.875, 0.625, 0.2225], ["Si", 0.0, 0.25, 0.178], ["Si", 0.25, 0.0, 0.178], ["Si", 0.0, 0.75, 0.178], ["Si", 0.25, 0.5, 0.178], ["Si", 0.5, 0.25, 0.178], ["Si", 0.75, 0.0, 0.178], ["Si", 0.5, 0.75, 0.178], ["Si", 0.75, 0.5, 0.178], ["Si", 0.125, 0.125, 0.1335], ["Si", 0.375, 0.375, 0.1335], ["Si", 0.125, 0.625, 0.1335], ["Si", 0.375, 0.875, 0.1335], ["Si", 0.625, 0.125, 0.1335], ["Si", 0.875, 0.375, 0.1335], ["Si", 0.625, 0.625, 0.1335], ["Si", 0.875, 0.875, 0.1335], ["Si", 0.001, 0.0061, 0.0873], ["Si", 0.2467, 0.2493, 0.0874], ["Si", 0.0011, 0.5005, 0.0864], ["Si", 0.2468, 0.7548, 0.0869], ["Si", 0.4962, 0.0057, 0.0903], ["Si", 0.7443, 0.2544, 0.0893], ["Si", 0.5034, 0.5046, 0.0893], ["Si", 0.7504, 0.7475, 0.089], ["Si", 0.1261, 0.3741, 0.0405], ["Si", 0.3761, 0.1261, 0.0432], ["Si", 0.1314, 0.8904, 0.04], ["Si", 0.3824, 0.6307, 0.0449], ["Si", 0.6286, 0.3849, 0.0432], ["Si", 0.8712, 0.1375, 0.0445], ["Si", 0.6238, 0.8814, 0.0489], ["Si", 0.8757, 0.6297, 0.0414], ["Si", 0.9732, 0.2727, 0.9965], ["Si", 0.2818, 0.9923, 0.9905], ["Si", 0.9786, 0.7849, 0.0009], ["Si", 0.2802, 0.4854, 0.0017], ["Si", 0.4831, 0.2757, 0.003], ["Si", 0.7634, 0.9871, 0.0048], ["Si", 0.497, 0.7736, 0.0012], ["Si", 0.7749, 0.482, 0.9952], ["Al", 0.4748, 0.8528, 0.9167], ["Al", 0.8042, 0.1478, 0.7616], ["O", 0.1496, 0.122, 0.5719], ["O", 0.6362, 0.3542, 0.8286], ["N", 0.8902, 0.3911, 0.9741], ["O", 0.0344, 0.9434, 0.8003], ["N", 0.3781, 0.6942, 0.736], ["Al", 0.0202, 0.329, 0.8482], ["O", 0.2922, 0.4095, 0.5526], ["O", 0.1233, 0.6279, 0.4667], ["Al", 0.6525, 0.5284, 0.6952], ["O", 0.8749, 0.823, 0.73], ["Al", 0.6459, 0.2634, 0.6996], ["O", 0.997, 0.1748, 0.958], ["O", 0.8865, 0.5596, 0.6008], ["Al", 0.2323, 0.4872, 0.5969], ["Al", 0.7196, 0.8419, 0.9314], ["N", 0.6568, 0.5943, 0.753], ["O", 0.4697, 0.0178, 0.9114], ["Al", 0.1561, 0.7702, 0.554], ["Al", 0.5957, 0.6359, 0.5121], ["Al", 0.232, 0.7664, 0.7638], ["O", 0.8289, 0.7688, 0.9016], ["O", 0.0332, 0.1291, 0.6406], ["O", 0.8073, 0.997, 0.6608], ["Al", 0.3823, 0.1718, 0.6679], ["Al", 0.7344, 0.2659, 0.6054], ["O", 0.9299, 0.9719, 0.585], ["O", 0.1288, 0.2637, 0.8858], ["O", 0.2804, 0.8538, 0.8111], ["O", 0.6228, 0.6297, 0.6495], ["Al", 0.4271, 0.9165, 0.8024], ["Al", 0.5449, 0.7305, 0.7486], ["Al", 0.6123, 0.365, 0.5295], ["N", 0.7538, 0.3077, 0.5004], ["Al", 0.3244, 0.5532, 0.6948], ["O", 0.9261, 0.0705, 0.7309], ["O", 0.5443, 0.7986, 0.8015], ["Al", 0.9375, 0.4222, 0.6354], ["O", 0.4163, 0.9616, 0.744], ["Al", 0.1502, 0.9089, 0.8446], ["O", 0.5669, 0.3958, 0.68], ["Al", 0.4018, 0.8876, 0.5209], ["O", 0.5111, 0.0498, 0.8138], ["N", 0.5343, 0.4895, 0.499], ["Al", 0.3198, 0.6161, 0.9145], ["O", 0.04, 0.4613, 0.8176], ["Al", 0.0828, 0.5157, 0.7626], ["N", 0.3563, 0.5086, 0.6385], ["O", 0.9551, 0.5033, 0.5091], ["N", 0.0208, 0.0117, 0.4975], ["O", 0.3588, 0.7615, 0.898], ["O", 0.2483, 0.524, 0.8733], ["O", 0.0385, 0.7476, 0.9553], ["Al", 0.0539, 0.2522, 0.5911], ["Al", 0.1151, 0.137, 0.5156], ["O", 0.6867, 0.653, 0.5612], ["O", 0.8273, 0.1377, 0.8193], ["N", 0.3818, 0.2557, 0.867], ["Al", 0.562, 0.7835, 0.6544], ["Al", 0.3831, 0.4275, 0.8676], ["O", 0.4415, 0.9659, 0.4746], ["O", 0.0314, 0.015, 0.88], ["O", 0.5211, 0.1528, 0.6981], ["Al", 0.5263, 0.0839, 0.7528], ["O", 0.447, 0.5064, 0.8197], ["O", 0.9862, 0.5606, 0.8938], ["O", 0.4943, 0.2454, 0.5329], ["O", 0.7592, 0.2255, 0.6605], ["Al", 0.5164, 0.2111, 0.8324], ["O", 0.2508, 0.0552, 0.8516], ["O", 0.7997, 0.4839, 0.6737], ["Al", 0.6104, 0.5085, 0.8107], ["O", 0.6882, 0.039, 0.7463], ["O", 0.7002, 0.6927, 0.4756], ["Al", 0.3545, 0.3141, 0.5166], ["Al", 0.9113, 0.1591, 0.6776], ["Al", 0.8641, 0.4061, 0.7219], ["O", 0.5558, 0.2164, 0.9623], ["Al", 0.0125, 0.9223, 0.7421], ["O", 0.3716, 0.3614, 0.4588], ["O", 0.3904, 0.4613, 0.7376], ["N", 0.1627, 0.8666, 0.7228], ["N", 0.5809, 0.7412, 0.9528], ["Al", 0.0751, 0.0096, 0.6049], ["O", 0.2473, 0.3262, 0.7936], ["O", 0.4428, 0.2363, 0.6196], ["O", 0.0941, 0.7558, 0.8638], ["N", 0.2602, 0.7984, 0.5085], ["O", 0.395, 0.8799, 0.979], ["Al", 0.8964, 0.3447, 0.5287], ["O", 0.6419, 0.1734, 0.8766], ["Al", 0.9747, 0.0695, 0.8293], ["Al", 0.9794, 0.7233, 0.9038], ["N", 0.4245, 0.9864, 0.5695], ["N", 0.7524, 0.2981, 0.7453], ["O", 0.6457, 0.6083, 0.8579], ["Al", 0.7527, 0.2594, 0.8501], ["O", 0.6686, 0.1213, 0.5888], ["O", 0.9235, 0.5489, 0.7483], ["O", 0.8704, 0.8671, 0.4633], ["Al", 0.2226, 0.2166, 0.8355], ["O", 0.9911, 0.7635, 0.541], ["Al", 0.7668, 0.9856, 0.6036], ["O", 0.7533, 0.9151, 0.5438], ["Al", 0.3465, 0.5646, 0.7798], ["O", 0.3069, 0.031, 0.6602], ["Al", 0.7563, 0.9262, 0.7093], ["O", 0.3782, 0.3756, 0.9873], ["O", 0.4037, 0.8267, 0.6543], ["O", 0.6188, 0.8599, 0.8835], ["O", 0.6453, 0.8642, 0.6149], ["O", 0.7327, 0.5209, 0.9408], ["O", 0.2793, 0.2644, 0.6992], ["N", 0.1874, 0.6218, 0.7901], ["O", 0.2424, 0.5699, 0.9609], ["O", 0.8729, 0.341, 0.8755], ["N", 0.9792, 0.3217, 0.692], ["O", 0.4769, 0.2347, 0.7732], ["Al", 0.6442, 0.8126, 0.5608], ["Al", 0.3486, 0.3118, 0.7511], ["Al", 0.5996, 0.1065, 0.9255], ["Al", 0.3357, 0.9313, 0.6142], ["O", 0.1407, 0.6156, 0.5746], ["O", 0.2506, 0.1988, 0.4891], ["Al", 0.602, 0.596, 0.9153], ["Al", 0.1413, 0.3535, 0.6802], ["O", 0.0391, 0.2746, 0.5262], ["O", 0.8532, 0.8721, 0.9871], ["O", 0.1659, 0.4958, 0.7107], ["Al", 0.9128, 0.9085, 0.5294], ["Al", 0.7179, 0.5543, 0.6057], ["Al", 0.0963, 0.1239, 0.9187], ["Al", 0.4853, 0.4017, 0.6269], ["Al", 0.8229, 0.6805, 0.7596], ["O", 0.0551, 0.2017, 0.814], ["O", 0.7023, 0.0016, 0.9529], ["Al", 0.5053, 0.1317, 0.5758], ["O", 0.8037, 0.7513, 0.8088], ["O", 0.5157, 0.7711, 0.5292], ["N", 0.2381, 0.0672, 0.9445], ["Al", 0.3407, 0.1077, 0.8988], ["N", 0.1106, 0.3901, 0.6217], ["O", 0.4592, 0.5189, 0.9102], ["O", 0.1812, 0.8814, 0.5982], ["Al", 0.982, 0.6058, 0.5568], ["Al", 0.1171, 0.5908, 0.8467], ["N", 0.8879, 0.3126, 0.5894], ["Al", 0.6753, 0.7665, 0.8406], ["O", 0.6219, 0.8232, 0.7068], ["Al", 0.8823, 0.4572, 0.9182], ["Al", 0.3157, 0.9056, 0.7009], ["N", 0.6336, 0.4045, 0.5906], ["O", 0.6237, 0.1253, 0.4582]]}, "structure_after_r2scan": {"lattice_angstrom": [[10.88, 0.0, 0.0], [0.0, 10.88, 0.0], [0.0, 0.0, 30.566]], "sites_fractional": [["Si", 0.9745, 0.9694, 0.4454], ["Si", 0.2679, 0.2533, 0.4363], ["Si", 0.0124, 0.5254, 0.4552], ["Si", 0.2251, 0.7333, 0.4565], ["Si", 0.5203, 0.0251, 0.4376], ["Si", 0.7248, 0.2317, 0.4501], ["Si", 0.4811, 0.466, 0.4461], ["Si", 0.7682, 0.7632, 0.4387], ["Si", 0.1129, 0.3754, 0.4064], ["Si", 0.3796, 0.1235, 0.3924], ["Si", 0.1255, 0.8668, 0.404], ["Si", 0.3722, 0.6263, 0.4089], ["Si", 0.6251, 0.369, 0.4007], ["Si", 0.8713, 0.1242, 0.4049], ["Si", 0.6275, 0.8768, 0.3979], ["Si", 0.8829, 0.621, 0.4007], ["Si", 0.9961, 0.2482, 0.3585], ["Si", 0.2446, 0.9934, 0.3559], ["Si", 0.0039, 0.7484, 0.3557], ["Si", 0.2479, 0.5013, 0.36], ["Si", 0.5036, 0.2543, 0.3526], ["Si", 0.7524, 0.0036, 0.3554], ["Si", 0.4962, 0.7461, 0.3581], ["Si", 0.7504, 0.4986, 0.3571], ["Si", 0.125, 0.125, 0.3114], ["Si", 0.375, 0.375, 0.3114], ["Si", 0.125, 0.625, 0.3114], ["Si", 0.375, 0.875, 0.3114], ["Si", 0.625, 0.125, 0.3114], ["Si", 0.875, 0.375, 0.3114], ["Si", 0.625, 0.625, 0.3114], ["Si", 0.875, 0.875, 0.3114], ["Si", 0.0, 0.0, 0.267], ["Si", 0.25, 0.25, 0.267], ["Si", 0.0, 0.5, 0.267], ["Si", 0.25, 0.75, 0.267], ["Si", 0.5, 0.0, 0.267], ["Si", 0.75, 0.25, 0.267], ["Si", 0.5, 0.5, 0.267], ["Si", 0.75, 0.75, 0.267], ["Si", 0.125, 0.375, 0.2225], ["Si", 0.375, 0.125, 0.2225], ["Si", 0.125, 0.875, 0.2225], ["Si", 0.375, 0.625, 0.2225], ["Si", 0.625, 0.375, 0.2225], ["Si", 0.875, 0.125, 0.2225], ["Si", 0.625, 0.875, 0.2225], ["Si", 0.875, 0.625, 0.2225], ["Si", 0.0, 0.25, 0.178], ["Si", 0.25, 0.0, 0.178], ["Si", 0.0, 0.75, 0.178], ["Si", 0.25, 0.5, 0.178], ["Si", 0.5, 0.25, 0.178], ["Si", 0.75, 0.0, 0.178], ["Si", 0.5, 0.75, 0.178], ["Si", 0.75, 0.5, 0.178], ["Si", 0.125, 0.125, 0.1335], ["Si", 0.375, 0.375, 0.1335], ["Si", 0.125, 0.625, 0.1335], ["Si", 0.375, 0.875, 0.1335], ["Si", 0.625, 0.125, 0.1335], ["Si", 0.875, 0.375, 0.1335], ["Si", 0.625, 0.625, 0.1335], ["Si", 0.875, 0.875, 0.1335], ["Si", 0.0024, 0.0026, 0.087], ["Si", 0.2475, 0.2475, 0.0875], ["Si", 0.0012, 0.4981, 0.0865], ["Si", 0.2473, 0.753, 0.0868], ["Si", 0.4968, 0.0044, 0.0904], ["Si", 0.7457, 0.2515, 0.0891], ["Si", 0.5046, 0.5026, 0.0893], ["Si", 0.7514, 0.746, 0.0891], ["Si", 0.1241, 0.3696, 0.0404], ["Si", 0.3743, 0.1211, 0.0431], ["Si", 0.1287, 0.8839, 0.0387], ["Si", 0.3814, 0.6266, 0.0451], ["Si", 0.6271, 0.3794, 0.0429], ["Si", 0.8707, 0.1311, 0.0442], ["Si", 0.6224, 0.8772, 0.0492], ["Si", 0.8733, 0.6244, 0.0412], ["Si", 0.9729, 0.265, 0.9963], ["Si", 0.2811, 0.9854, 0.991], ["Si", 0.9748, 0.7764, 0.9995], ["Si", 0.2789, 0.4801, 0.0024], ["Si", 0.4812, 0.27, 0.0027], ["Si", 0.7614, 0.9799, 0.0044], ["Si", 0.496, 0.7688, 0.0016], ["Si", 0.7749, 0.4749, 0.9956], ["Al", 0.4735, 0.8431, 0.9162], ["Al", 0.8067, 0.1279, 0.7614], ["O", 0.1504, 0.1126, 0.5702], ["O", 0.6389, 0.3387, 0.8267], ["N", 0.8886, 0.3833, 0.9741], ["O", 0.0396, 0.9306, 0.8001], ["N", 0.3837, 0.6756, 0.7363], ["Al", 0.0201, 0.316, 0.8491], ["O", 0.2927, 0.3957, 0.5529], ["O", 0.1218, 0.6227, 0.466], ["Al", 0.6582, 0.5111, 0.6947], ["O", 0.8791, 0.8057, 0.7305], ["Al", 0.6499, 0.2453, 0.6984], ["O", 0.9966, 0.1678, 0.9575], ["O", 0.8827, 0.5488, 0.5989], ["Al", 0.2325, 0.4755, 0.5967], ["Al", 0.7181, 0.8335, 0.9316], ["N", 0.6615, 0.5763, 0.7528], ["O", 0.4686, 0.0076, 0.9111], ["Al", 0.1557, 0.7598, 0.5524], ["Al", 0.5947, 0.6283, 0.5102], ["Al", 0.238, 0.751, 0.7636], ["O", 0.8224, 0.7614, 0.8978], ["O", 0.0347, 0.1158, 0.6391], ["O", 0.8112, 0.9794, 0.6603], ["Al", 0.386, 0.156, 0.6667], ["Al", 0.7367, 0.2521, 0.6042], ["O", 0.9309, 0.9605, 0.5837], ["O", 0.1302, 0.2512, 0.8857], ["O", 0.2863, 0.8395, 0.8108], ["O", 0.6265, 0.6133, 0.6495], ["Al", 0.4361, 0.8971, 0.8024], ["Al", 0.5508, 0.7134, 0.7489], ["Al", 0.6118, 0.3553, 0.5284], ["N", 0.7537, 0.2996, 0.4997], ["Al", 0.3285, 0.5366, 0.6946], ["O", 0.929, 0.0522, 0.7303], ["O", 0.5541, 0.7817, 0.8015], ["Al", 0.9359, 0.4105, 0.6352], ["O", 0.4222, 0.942, 0.7433], ["Al", 0.1552, 0.8948, 0.8441], ["O", 0.5726, 0.3791, 0.6788], ["Al", 0.3988, 0.8812, 0.5182], ["O", 0.5133, 0.0345, 0.8131], ["N", 0.5329, 0.4803, 0.4984], ["Al", 0.3174, 0.6063, 0.9147], ["O", 0.0443, 0.4464, 0.818], ["Al", 0.0877, 0.498, 0.7626], ["N", 0.3583, 0.4932, 0.6381], ["O", 0.9544, 0.4963, 0.5076], ["N", 0.0177, 0.0053, 0.4968], ["O", 0.3552, 0.7527, 0.8987], ["O", 0.2482, 0.5117, 0.8736], ["O", 0.0298, 0.7402, 0.9531], ["Al", 0.0541, 0.2424, 0.59], ["Al", 0.1138, 0.1299, 0.5141], ["O", 0.6727, 0.6469, 0.5614], ["O", 0.8278, 0.1199, 0.8194], ["N", 0.3816, 0.2432, 0.8661], ["Al", 0.5659, 0.767, 0.6544], ["Al", 0.3834, 0.4152, 0.8685], ["O", 0.4328, 0.9718, 0.4744], ["O", 0.031, 0.0017, 0.8806], ["O", 0.5243, 0.1357, 0.6971], ["Al", 0.5289, 0.0667, 0.752], ["O", 0.4487, 0.4909, 0.8201], ["O", 0.9807, 0.5498, 0.8927], ["O", 0.4943, 0.2341, 0.5317], ["O", 0.7628, 0.2089, 0.659], ["Al", 0.5161, 0.1962, 0.8313], ["O", 0.2498, 0.0426, 0.8514], ["O", 0.8068, 0.4676, 0.6745], ["Al", 0.6128, 0.4947, 0.811], ["O", 0.6906, 0.0201, 0.7457], ["O", 0.7063, 0.6783, 0.475], ["Al", 0.3549, 0.3042, 0.5157], ["Al", 0.9146, 0.1423, 0.677], ["Al", 0.869, 0.3867, 0.7225], ["O", 0.5502, 0.2113, 0.9609], ["Al", 0.0174, 0.9057, 0.742], ["O", 0.3695, 0.3565, 0.4581], ["O", 0.3938, 0.4432, 0.7371], ["N", 0.1678, 0.8511, 0.7226], ["N", 0.579, 0.7338, 0.9532], ["Al", 0.0768, 0.9986, 0.6028], ["O", 0.246, 0.3079, 0.7913], ["O", 0.4456, 0.2214, 0.6185], ["O", 0.0942, 0.7425, 0.8626], ["N", 0.2577, 0.7924, 0.507], ["O", 0.3943, 0.8739, 0.9798], ["Al", 0.8961, 0.3366, 0.5279], ["O", 0.6409, 0.1606, 0.876], ["Al", 0.9766, 0.0545, 0.8297], ["Al", 0.9744, 0.7126, 0.9012], ["N", 0.4319, 0.97, 0.5689], ["N", 0.7561, 0.2772, 0.744], ["O", 0.6474, 0.5926, 0.859], ["Al", 0.7535, 0.2436, 0.8494], ["O", 0.6705, 0.1081, 0.5876], ["O", 0.9284, 0.5299, 0.7486], ["O", 0.8679, 0.8618, 0.4628], ["Al", 0.2223, 0.2037, 0.8346], ["O", 0.9911, 0.754, 0.5399], ["Al", 0.7686, 0.9701, 0.603], ["O", 0.7517, 0.9019, 0.544], ["Al", 0.3498, 0.5467, 0.7793], ["O", 0.3111, 0.0151, 0.6592], ["Al", 0.7611, 0.9083, 0.7089], ["O", 0.3758, 0.37, 0.9874], ["O", 0.4068, 0.8104, 0.6535], ["O", 0.6162, 0.847, 0.8832], ["O", 0.6448, 0.8516, 0.615], ["O", 0.7311, 0.5141, 0.9416], ["O", 0.2817, 0.2475, 0.6976], ["N", 0.1911, 0.6065, 0.7897], ["O", 0.2398, 0.5627, 0.9612], ["O", 0.8718, 0.3273, 0.8755], ["N", 0.9828, 0.303, 0.692], ["O", 0.4772, 0.217, 0.7722], ["Al", 0.6318, 0.8092, 0.5598], ["Al", 0.35, 0.2942, 0.7497], ["Al", 0.5958, 0.099, 0.9254], ["Al", 0.3397, 0.9155, 0.6133], ["O", 0.1409, 0.6051, 0.5735], ["O", 0.2486, 0.193, 0.4873], ["Al", 0.5993, 0.5867, 0.9162], ["Al", 0.143, 0.338, 0.6795], ["O", 0.039, 0.2672, 0.5255], ["O", 0.847, 0.8621, 0.985], ["O", 0.1701, 0.4791, 0.7105], ["Al", 0.9105, 0.8985, 0.5281], ["Al", 0.7141, 0.5444, 0.6028], ["Al", 0.0954, 0.1119, 0.9189], ["Al", 0.4875, 0.3873, 0.6262], ["Al", 0.8279, 0.6615, 0.7596], ["O", 0.0534, 0.1887, 0.8147], ["O", 0.6988, 0.9949, 0.9528], ["Al", 0.508, 0.1189, 0.5743], ["O", 0.8121, 0.7273, 0.8096], ["O", 0.515, 0.7665, 0.5228], ["N", 0.2379, 0.0567, 0.9442], ["Al", 0.3394, 0.0967, 0.8984], ["N", 0.1097, 0.3795, 0.6216], ["O", 0.4573, 0.5094, 0.9108], ["O", 0.1839, 0.8705, 0.5968], ["Al", 0.9817, 0.5969, 0.5559], ["Al", 0.1186, 0.5779, 0.8459], ["N", 0.8888, 0.3019, 0.5886], ["Al", 0.6894, 0.7501, 0.8438], ["O", 0.6276, 0.8046, 0.7065], ["Al", 0.8784, 0.4461, 0.9179], ["Al", 0.3195, 0.8906, 0.7001], ["N", 0.6346, 0.3916, 0.5895], ["O", 0.6212, 0.1221, 0.4574]]}, "definitions": "The barrier for holes is the channel's valence edge less the insulator's, and that for electrons is the insulator's conduction edge less the channel's. By our own rule, the glass's valence edge passes over one filled level for every 20 anions, which in oxides usually puts it 0.2 to 0.7 eV under the highest, and with nitrogen can put it further. Its conduction edge passes over up to as many empty levels that are spread over fewer than ten atoms.", "run_times": ["r²SCAN and HSE06 on the channel's crystal in our DFT code (8 atoms): 26 s on 16 vCPUs (Intel Xeon).", "melt, quench and vibrations of the glass with PET-MAD, 6 runs (130 atoms): 1,934 to 3,005 s each on 4 vCPUs (AMD EPYC).", "r²SCAN relaxation of the glass in our DFT code, 6 runs (130 atoms): 76 to 394 s each on 16 vCPUs (AMD EPYC, Intel Xeon).", "levels of the glass in our DFT code, once with HSE06 and twice with dielectric-dependent PBE0, 6 runs (130 atoms): 138 to 437 s each on 16 vCPUs (AMD EPYC, Intel Xeon).", "melt and quench of the insulator on the channel with PET-MAD, 10 runs (242 atoms): 604 to 11,287 s each on 16 vCPUs (AMD EPYC, Intel Xeon).", "r²SCAN relaxation of the stack in our DFT code, 10 runs (242 atoms): 94 to 238 s each on 16 vCPUs (AMD EPYC, Intel Xeon)."]}